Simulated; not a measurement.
{"formula": "SrSe", "space_group": "Fm-3m", "property": "an insulator's onset of absorption, refractive index and limiting solar efficiency", "method": {"name": "an absorption spectrum, starting from the crystal as relaxed in r²SCAN+rVV10", "program": "dft", "settings": {"gap": "G0W0", "wavelength": 589, "thickness": 500}, "run_in": "r²SCAN+rVV10", "by_quantity": ["optical gap: r²SCAN+rVV10 with independent particles and G₀W₀'s gap, where absorption reaches 1 per μm; by direct transitions alone, 0.64 eV above the indirect gap", "band gap: G₀W₀ from r²SCAN", "birefringence: r²SCAN+rVV10 with independent particles and G₀W₀'s gap, at 589 nm; in size", "birefringence: r²SCAN+rVV10 with independent particles and G₀W₀'s gap, at long wavelengths; in size", "electronic permittivity: r²SCAN+rVV10 with independent particles and G₀W₀'s gap", "refractive index: r²SCAN+rVV10 with independent particles and G₀W₀'s gap, at 589 nm", "refractive index: r²SCAN+rVV10 with independent particles and G₀W₀'s gap, at long wavelengths"], "in_general": "Direct transitions are summed as independent particles, usually on r²SCAN's bands, and all are moved by one shift, to the chosen method's least direct gap. Excitons, local fields, phonons and spin–orbit coupling are left out. Abbe numbers are typically a quarter too high, and absorption near the edge is often only half the measured. The DFT code gives the shifted dielectric function and the gap's transitions, from few k-points, since it interpolates by k·p theory. Our own scripts work out the absorption, indices, Kane energy and a film's limiting efficiency under NREL's ASTM G173 spectrum.", "caveats": ["A shift to G₀W₀'s gap, with no excitons to draw the absorption back down, tends to make the index and its dispersion too low, most where the gap is wide."]}, "notes": ["A shift to G₀W₀'s gap, with no excitons to draw the absorption back down, tends to make the index and its dispersion too low, most where the gap is wide. Our tests of the index and the Abbe number were with HSE06's gap."], "structure": {"cell": {"a": 6.242}, "sites": [["Sr", "4a", 0, 0, 0], ["Se", "4b", 0.5, 0.5, 0.5]], "relaxed_in": "r²SCAN+rVV10", "starting_structure": "a measured one from the Crystallography Open Database"}, "values": {"photon_energy_at_which_absorption_reaches_1_per_μm_in_eV": "4.65 (by direct transitions alone, 0.64 eV above the indirect gap)", "height_of_the_onset_of_absorption_above_the_band_gap_in_eV": 0.64, "Kane_energy_of_the_transition_across_the_least_direct_gap_in_eV": 4.36, "spread_of_the_onset_of_absorption_between_polarisations_in_eV": 0, "absorption_coefficient_at_589_nm_in_per_μm": 0, "limiting_solar_efficiency_of_a_film_500_nm_thick_in_%": 0, "refractive_index_at_589_nm": 2.13, "refractive_index_at_589_nm_if_that_lies_below_the_direct_gap": 2.13, "long-wave_refractive_index_by_independent_particles": 2.06, "electronic_permittivity_by_independent_particles": 4.26, "birefringence_at_589_nm": 0, "birefringence_at_589_nm_if_that_lies_below_the_direct_gap": 0, "long-wave_birefringence_by_independent_particles": 0, "Abbe_number": 23.3, "band_gap_by_G₀W₀_to_which_the_spectrum_is_moved_in_eV": 4.01}, "notes_on_the_results": {"notes": ["Optical spectrum by independent particles, in the DFT code with r²SCAN+rVV10, without excitons, local fields, phonons or spin–orbit coupling. Every transition is moved up by 1.47 eV, which makes the least direct gap the same as in G₀W₀ from r²SCAN, 4.65 eV. The band gap in G₀W₀ from r²SCAN is 4.01 eV, and without phonons nothing is absorbed between the two.", "The transition across r²SCAN+rVV10's least direct gap, at X, is allowed: its Kane energy 2|p|²/m is 4.36 eV, as a mean over polarisations. That is summed over the 2 transitions within about 0.03 eV of the lowest.", "Averaged over polarisations, absorption reaches 1 per μm (10⁴ cm⁻¹) at 4.65 eV, which is 0.64 eV above the band gap of 4.01 eV, and 10 per μm at 4.73 eV. At 589 nm (2.10 eV) there is none.", "Up to 12 eV, the mean ε₂ has peaks of 7.5 at 7.7 eV and 7.0 at 8.5 eV.", "With the ions held, the mean permittivity is 4.26 in the static limit, for a long-wave index of 2.06. At 589 nm the refractive index is 2.13. The index rises by 0.0485 from 656 to 486 nm, for an Abbe number of 23.3.", "So wide a gap takes little sunlight: a film 500 nm thick would have a limiting efficiency of 0.0%."]}, "run_times": {"this_calculation": ["G₀W₀@r²SCAN quasiparticle energies with their ground state, 6 runs (2 atoms): from 4 s (2×2×2 k-mesh, 151 bands, 100 eV screening cutoff) to 10 min (2×2×2 k-mesh, 2,043 bands, 600 eV screening cutoff) on 4 vCPUs (Intel Xeon), summing to 15 min.", "r²SCAN+rVV10 single point with independent-particle optics, 2 runs (2 atoms, 7×7×7 k-mesh): 4 s (1 k-point for the optics, 11 empty bands) and 7 s (17 empty bands) on 4 vCPUs (Intel Xeon).", "Together these used 62 vCPU-minutes."]}}